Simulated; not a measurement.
{"formula": "Ca3Rh4Si4", "space_group": "I-43m", "property": "relaxed structure and formation energy", "method": {"name": "r²SCAN", "program": "dft", "known_error": "On alloys and other crystals with few anions or none in our tests, it missed measured formation enthalpies by 0.05 eV per atom and volumes by 1.5% on average. Its competing phases and elements may have used any of our builds. Put on one zero, their energies agreed within 0.13 meV per atom in nine of ten, but about one magnetic run in fifty ended in another state."}, "notes": ["A learned potential took the relaxation's first steps, and DFT finished it. No distortion of lower symmetry was looked for, except any that an order of spins or orbitals brings, so the crystal may be unstable against one.", "The hull is built from a list of measured and predicted phases of these elements, in the same method. Most of those were relaxed by a learned potential and then loosely by DFT, which in a few left the potential's cell as it was.", "In our tests the cohesive energies of 22 transition metals missed by 0.4 eV per atom on average, and a compound carries its elements' errors in proportion.", "The states at the Fermi level are averaged over about 0.1 eV.", "The formation energy is relative to fcc Ca, fcc Rh and diamond Si.", "Our list of phases has no other structure of this formula, so none was compared."], "values": {"formation_energy_eV_per_atom": -0.956, "energy_above_hull_meV_per_atom": 13, "cohesive_energy_eV_per_atom": 5.2, "band_gap_eV": 0.0, "states_at_fermi_level_per_eV_per_atom": 0.36, "unenhanced_sommerfeld_coefficient_mJ_per_K2_per_mol_of_atoms": 0.85, "density_g_per_cm3": 5.27, "volume_Å3_per_atom": 18.45, "magnetic_order": "none", "dimensions_of_bonding": 3, "is_polar": false, "nearest_neighbours_Å": {"Rh–Si": 2.29, "Ca–Si": 3.03}, "neighbours": {"Ca": "8 Si (4 at 3.03 and 4 at 3.59 Å), 4 Rh at 3.04 Å and 4 Ca at 3.70 Å", "Rh": "4 Si (1 at 2.29 and 3 at 2.42 Å), 3 Rh at 2.91 Å and 3 Ca at 3.04 Å", "Si": "4 Rh (1 at 2.29 and 3 at 2.42 Å) and 6 Ca (3 at 3.03 and 3 at 3.59 Å)"}, "shortest_distances_of_other_pairs_Å": {"Si–Si": 3.82}, "lowest_mixture_of_other_formulas": [{"formula": "CaRh2Si2", "space_group": "I4/mmm", "share_of_atoms": 0.682, "formation_energy_eV_per_atom": -1.046, "structure_is_from": "the Materials Project"}, {"formula": "Ca3Rh2Si2", "space_group": "Pbcm", "share_of_atoms": 0.318, "formation_energy_eV_per_atom": -0.804, "structure_is_from": "Alexandria"}], "energy_above_that_mixture_meV_per_atom": 13}, "structure": {"cell": {"a": 7.405}, "sites": [["Ca", "6b", 0, 0.5, 0.5], ["Rh", "8c", 0.139, 0.139, 0.139], ["Si", "8c", 0.3175, 0.3175, 0.3175]], "relaxed_in": "r²SCAN", "before_relaxation": {"source": "a calculated one from the Open Quantum Materials Database", "space_group": "I-43m", "cell": {"a": 7.459}, "sites": [["Ca", "6b", 0, 0.5, 0.5], ["Rh", "8c", 0.1396, 0.1396, 0.1396], ["Si", "8c", 0.3178, 0.3178, 0.3178]]}}, "notes_on_the_results": {"notes": ["The relaxed crystal is itself among the listed phases, one built by analogy with a form of Ca₃Ir₄Si₄.", "No lower state came from starting with parallel spins."]}, "run_times": {"relaxation_and_ground_state": ["The learned potential PET-MAD, first guess at the structure, which DFT may not use (11 atoms): 14 s on 4 vCPUs (AMD EPYC).", "r²SCAN single point, 5 runs (11 atoms): from 10 s (6×6×6 k-mesh, light settings) to 16 s (6×6×6 k-mesh, spin-polarised, light settings) on 4 vCPUs (AMD EPYC), summing to 69 s.", "r²SCAN relaxation (11 atoms, 6×6×6 k-mesh, 5 steps): 18 s on 4 vCPUs (AMD EPYC).", "r²SCAN single point with band energies (11 atoms, 6×6×6 k-mesh, bands at 50 k-points): 19 s on 4 vCPUs (AMD EPYC).", "Together these used 8.0 vCPU-minutes."]}}